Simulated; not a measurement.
{"formula": "HfNi2Zn", "space_group": "P6_3/mmc", "property": "electric field gradients and quadrupole couplings", "method": {"name": "r²SCAN", "program": "our DFT code", "known_error": "In our tests on 74 crystals, 83 quadrupole couplings of various elements lay typically 10% from the measured ones, and within 25% four times in five, though small ones can be far off."}, "notes": ["The gradients are for atoms at rest. Vzz is the tensor's principal value of largest size. A coupling is the size of eQVzz/h, for the isotope's tabulated quadrupole moment Q (Stone, IAEA, INDC(NDS)-0833, 2021).", "Spin–orbit coupling is left out, which can move the gradients at and beside Hf. In our tests it moved some heavy elements' by next to nothing, and Bi's in Bi₂Se₃ by over half.", "The gradient at Ni is less sure than the known error says. In our repeats of gradients over 0.3 × 10²¹ V/m² that passed our other checks, our DFT code's and VASP's sizes differed by over a quarter at 17 of 48 sites of Ni and 12 of 44 of Ir, against 4% of all others."], "caution": "Some of these results are doubtful; see the notes after them.", "structure": {"cell": {"a": 4.043, "c": 7.923}, "sites": [["Hf", "2c", "1/3", "2/3", 0.25], ["Ni", "4f", "1/3", "2/3", 0.5868], ["Zn", "2a", 0, 0, 0]], "relaxed_in": "r²SCAN", "starting_structure": "a calculated one from the Open Quantum Materials Database"}, "values": {"sites": {"Hf": {"Vzz_1e21_V_per_m2": -13.0, "asymmetry": 0.0, "isotope": "177Hf", "quadrupole_coupling_size_MHz": 1059, "highest_NQR_line_MHz": 227}, "Ni": {"Vzz_1e21_V_per_m2": -4.37, "asymmetry": 0.0, "isotope": "61Ni", "quadrupole_coupling_size_MHz": 17.1, "highest_NQR_line_MHz": 8.56}, "Zn": {"Vzz_1e21_V_per_m2": 7.16, "asymmetry": 0.0, "Vzz_axis": "along c", "isotope": "67Zn", "quadrupole_coupling_size_MHz": 21.1, "highest_NQR_line_MHz": 6.34}}}, "ground_state": {"method": "r²SCAN", "program": "our DFT code", "energy_above_hull_meV_per_atom": 0, "magnetic_order": "none"}, "notes_on_the_results": {"notes": ["At Hf and Ni, a coarser mesh of k-points may change the gradient by up to a quarter, or by 0.04 × 10²¹ V/m² where it is small."]}, "run_times": {"this_property": ["Our DFT code, r²SCAN single point with electric field gradients (8 atoms, 4,400 k-points): 25 s on 16 vCPUs (Intel Xeon).", "Our DFT code, r²SCAN single point with electric field gradients (8 atoms, 2,048 k-points): 54 s on 4 vCPUs (Intel Xeon).", "Together these used 10 vCPU-minutes."]}}